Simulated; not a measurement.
{"material": "amorphous Pr₀.₇Zr₀.₃O₁N₀.₄₃ on GaN", "family": "amorphous insulators on GaN and silicon carbide", "design": {"channel": "GaN", "host": "Pr", "guest": "Zr", "share": 0.3, "nitrogen": 0.3}, "what": "one periodic stack of amorphous Pr₀.₇Zr₀.₃O₁N₀.₄₃ and GaN(0001), with two interfaces", "formula": "Ga120Pr28Zr12H18N140O45", "method": "Quenched from the melt with the learned potential PET-MAD, and partly relaxed in r²SCAN (our DFT code) with the channel's inner planes held. The barriers use this stack's line-up, HSE06 edges for the channel, and dielectric-dependent PBE0 edges for the vibrating glass. The channel is two mirrored halves, whose backs are capped with hydrogen and face each other across a gap.", "check_against_measurements": {"summary": "Barriers for holes were compared with 18 photoemission values from three groups, mostly of simple oxides on GaN. A change of insulator within one group's values was 0.63 eV off, against 1.03 eV for predicting no change, but among the metal oxides alone it was hardly better than predicting no change. Barriers for electrons failed the same check (1.6 eV off, no better than no change), and oxynitrides, the interface's own dipole and the other properties are unchecked.", "properties": {"barrier for holes": {"bar": "missed, with an error in a change of 0.63 eV, where 0.5 was allowed and predicting no change gives 1.03", "least_change_taken_as_resolved": "0.65 eV"}}, "failed": {"barrier for electrons": "an error in a change of 1.63 eV, against a bar of 0.50 and 1.60 for predicting no change"}}, "known_limit": "Against 12 measured cases on GaN and SiC, ten of this method's conduction edges were within about 0.8 eV, as often high as low. MgO's was about 3 eV too low, and that of an oxide of Al and Ti 1.5 eV too high. So a change in the barrier for electrons between insulators was no better than predicting none. Where our DFT code holds a lanthanide's 4f shell in the core, it uses pslibrary's PAW files with an added f projector. That projector was set by agreement with VASP, so a repeat in VASP isn't wholly independent.", "caveats": ["The learned potential treated Pr as La. DFT has Pr with its 4f shell in the core, so the edges leave out any 4f levels.", "By our own rule, a cell is partly crystallised if its cations' strongest Bragg peak is over half a perfect crystal's. Glassy ones have 0.15 to 0.4 of it, and some lie between.", "The hybrid's gaps of these glasses can miss those of real films by about 2 eV either way. Silica's is 9.9 eV against a measured 8.9 (Afanas'ev and Stesmans, 2000), and MgO's barriers on GaN are 2.3 eV for holes and 0.1 for electrons, against a measured 1.2 and 2.8 (Supardan and colleagues, 2019)."], "quench_ps": 13.8, "partly_crystallised": false, "strongest_bragg_peak_of_the_cations": 0.368, "barriers_ev": {"electrons": 0.661, "holes": -0.315}, "r2scan_gap_at_one_k_point_ev": 1.941, "largest_force_left_ev_angstrom": 0.453, "structure_from_learned_potential": {"lattice_angstrom": [[9.567, 5.524, 0.0], [-9.567, 5.524, 0.0], [0.0, 0.0, 48.503]], "sites_fractional": [["Ga", 0.0086, 0.4998, 0.5831], ["Ga", 0.1518, 0.8265, 0.5819], ["Ga", 0.0067, 0.0098, 0.5799], ["Ga", 0.1659, 0.3353, 0.5701], ["Ga", 0.3418, 0.6819, 0.5803], ["Ga", 0.3423, 0.1687, 0.5797], ["Ga", 0.4913, 0.4982, 0.5814], ["Ga", 0.6877, 0.8326, 0.5796], ["Ga", 0.5019, 1.0, 0.5677], ["Ga", 0.671, 0.3461, 0.5816], ["Ga", 0.8286, 0.6852, 0.5796], ["Ga", 0.8223, 0.1583, 0.5764], ["N", 0.1687, 0.6694, 0.5673], ["N", 0.328, 0.9932, 0.5659], ["N", 0.1769, 0.1719, 0.5647], ["N", 0.3302, 0.5085, 0.5652], ["N", 0.5148, 0.8371, 0.5649], ["N", 0.5021, 0.3371, 0.5663], ["N", 0.6547, 0.6563, 0.5637], ["N", 0.8413, 0.0032, 0.5641], ["N", 0.6648, 0.1765, 0.5639], ["N", 0.8424, 0.5129, 0.5686], ["N", 0.0004, 0.8421, 0.5649], ["N", 0.9928, 0.3287, 0.5652], ["Ga", 0.1664, 0.6669, 0.5264], ["Ga", 0.3287, 0.9986, 0.5245], ["Ga", 0.1673, 0.1647, 0.5242], ["Ga", 0.3363, 0.5034, 0.5245], ["Ga", 0.5021, 0.8301, 0.5241], ["Ga", 0.5011, 0.3347, 0.526], ["Ga", 0.6654, 0.6647, 0.5246], ["Ga", 0.8345, 0.9992, 0.5246], ["Ga", 0.669, 0.1713, 0.5235], ["Ga", 0.8351, 0.5028, 0.5269], ["Ga", 0.9996, 0.834, 0.5252], ["Ga", 0.9974, 0.3337, 0.5242], ["N", 0.0, 0.5, 0.5117], ["N", 0.1667, 0.8333, 0.5117], ["N", 0.0, 0.0, 0.5117], ["N", 0.1667, 0.3333, 0.5117], ["N", 0.3333, 0.6667, 0.5117], ["N", 0.3333, 0.1667, 0.5117], ["N", 0.5, 0.5, 0.5117], ["N", 0.6667, 0.8333, 0.5117], ["N", 0.5, 0.0, 0.5117], ["N", 0.6667, 0.3333, 0.5117], ["N", 0.8333, 0.6667, 0.5117], ["N", 0.8333, 0.1667, 0.5117], ["Ga", 0.0, 0.5, 0.4714], ["Ga", 0.1667, 0.8333, 0.4714], ["Ga", 0.0, 0.0, 0.4714], ["Ga", 0.1667, 0.3333, 0.4714], ["Ga", 0.3333, 0.6667, 0.4714], ["Ga", 0.3333, 0.1667, 0.4714], ["Ga", 0.5, 0.5, 0.4714], ["Ga", 0.6667, 0.8333, 0.4714], ["Ga", 0.5, 0.0, 0.4714], ["Ga", 0.6667, 0.3333, 0.4714], ["Ga", 0.8333, 0.6667, 0.4714], ["Ga", 0.8333, 0.1667, 0.4714], ["N", 0.1667, 0.6667, 0.4582], ["N", 0.3333, 1.0, 0.4582], ["N", 0.1667, 0.1667, 0.4582], ["N", 0.3333, 0.5, 0.4582], ["N", 0.5, 0.8333, 0.4582], ["N", 0.5, 0.3333, 0.4582], ["N", 0.6667, 0.6667, 0.4582], ["N", 0.8333, 1.0, 0.4582], ["N", 0.6667, 0.1667, 0.4582], ["N", 0.8333, 0.5, 0.4582], ["N", 0.0, 0.8333, 0.4582], ["N", 1.0, 0.3333, 0.4582], ["Ga", 0.1667, 0.6667, 0.4178], ["Ga", 0.3333, 1.0, 0.4178], ["Ga", 0.1667, 0.1667, 0.4178], ["Ga", 0.3333, 0.5, 0.4178], ["Ga", 0.5, 0.8333, 0.4178], ["Ga", 0.5, 0.3333, 0.4178], ["Ga", 0.6667, 0.6667, 0.4178], ["Ga", 0.8333, 1.0, 0.4178], ["Ga", 0.6667, 0.1667, 0.4178], ["Ga", 0.8333, 0.5, 0.4178], ["Ga", 0.0, 0.8333, 0.4178], ["Ga", 1.0, 0.3333, 0.4178], ["N", 0.0, 0.5, 0.4046], ["N", 0.1667, 0.8333, 0.4046], ["N", 0.0, 0.0, 0.4046], ["N", 0.1667, 0.3333, 0.4046], ["N", 0.3333, 0.6667, 0.4046], ["N", 0.3333, 0.1667, 0.4046], ["N", 0.5, 0.5, 0.4046], ["N", 0.6667, 0.8333, 0.4046], ["N", 0.5, 0.0, 0.4046], ["N", 0.6667, 0.3333, 0.4046], ["N", 0.8333, 0.6667, 0.4046], ["N", 0.8333, 0.1667, 0.4046], ["Ga", 0.0, 0.5, 0.3643], ["Ga", 0.1667, 0.8333, 0.3643], ["Ga", 0.0, 0.0, 0.3643], ["Ga", 0.1667, 0.3333, 0.3643], ["Ga", 0.3333, 0.6667, 0.3643], ["Ga", 0.3333, 0.1667, 0.3643], ["Ga", 0.5, 0.5, 0.3643], ["Ga", 0.6667, 0.8333, 0.3643], ["Ga", 0.5, 0.0, 0.3643], ["Ga", 0.6667, 0.3333, 0.3643], ["Ga", 0.8333, 0.6667, 0.3643], ["Ga", 0.8333, 0.1667, 0.3643], ["N", 0.1667, 0.6667, 0.3511], ["N", 0.3333, 1.0, 0.3511], ["N", 0.1667, 0.1667, 0.3511], ["N", 0.3333, 0.5, 0.3511], ["N", 0.5, 0.8333, 0.3511], ["N", 0.5, 0.3333, 0.3511], ["N", 0.6667, 0.6667, 0.3511], ["N", 0.8333, 1.0, 0.3511], ["N", 0.6667, 0.1667, 0.3511], ["N", 0.8333, 0.5, 0.3511], ["N", 0.0, 0.8333, 0.3511], ["N", 1.0, 0.3333, 0.3511], ["H", 0.3333, 1.0, 0.3301], ["H", 0.1667, 0.1667, 0.3301], ["H", 0.3333, 0.5, 0.3301], ["H", 0.5, 0.8333, 0.3301], ["H", 0.6667, 0.6667, 0.3301], ["H", 0.6667, 0.1667, 0.3301], ["H", 0.8333, 0.5, 0.3301], ["H", 0.0, 0.8333, 0.3301], ["H", 1.0, 0.3333, 0.3301], ["Ga", 0.0076, 0.498, 0.9984], ["Ga", 0.1654, 0.831, 0.9961], ["Ga", 0.0034, 0.0033, 0.0031], ["Ga", 0.1725, 0.3391, 0.9997], ["Ga", 0.3532, 0.6693, 0.0016], ["Ga", 0.34, 0.1806, 0.9992], ["Ga", 0.503, 0.5245, 0.0019], ["Ga", 0.6524, 0.8165, 0.0001], ["Ga", 0.5001, 0.0008, 0.9985], ["Ga", 0.6724, 0.3369, 0.0084], ["Ga", 0.8378, 0.6667, 0.9971], ["Ga", 0.8363, 0.164, 0.9974], ["N", 0.1764, 0.6686, 0.0107], ["N", 0.3329, 0.0049, 0.0105], ["N", 0.1726, 0.1732, 0.0137], ["N", 0.3302, 0.497, 0.0165], ["N", 0.5038, 0.8438, 0.015], ["N", 0.5081, 0.3484, 0.0126], ["N", 0.6809, 0.6697, 0.0151], ["N", 0.826, 0.9931, 0.0119], ["N", 0.669, 0.1669, 0.0122], ["N", 0.8428, 0.5034, 0.0128], ["N", 0.0033, 0.832, 0.0126], ["N", 1.0, 0.3299, 0.0123], ["Ga", 0.1685, 0.6676, 0.0523], ["Ga", 0.3324, 0.9997, 0.0521], ["Ga", 0.168, 0.1685, 0.0538], ["Ga", 0.332, 0.4991, 0.0553], ["Ga", 0.5007, 0.8347, 0.0544], ["Ga", 0.4988, 0.3353, 0.0543], ["Ga", 0.6694, 0.6676, 0.0543], ["Ga", 0.8313, 0.9986, 0.0529], ["Ga", 0.667, 0.1636, 0.0539], ["Ga", 0.8373, 0.5038, 0.054], ["Ga", 0.0005, 0.8323, 0.053], ["Ga", 0.0001, 0.3328, 0.0528], ["N", 0.0, 0.5, 0.0667], ["N", 0.1667, 0.8333, 0.0667], ["N", 0.0, 0.0, 0.0667], ["N", 0.1667, 0.3333, 0.0667], ["N", 0.3333, 0.6667, 0.0667], ["N", 0.3333, 0.1667, 0.0667], ["N", 0.5, 0.5, 0.0667], ["N", 0.6667, 0.8333, 0.0667], ["N", 0.5, 0.0, 0.0667], ["N", 0.6667, 0.3333, 0.0667], ["N", 0.8333, 0.6667, 0.0667], ["N", 0.8333, 0.1667, 0.0667], ["Ga", 0.0, 0.5, 0.1071], ["Ga", 0.1667, 0.8333, 0.1071], ["Ga", 0.0, 0.0, 0.1071], ["Ga", 0.1667, 0.3333, 0.1071], ["Ga", 0.3333, 0.6667, 0.1071], ["Ga", 0.3333, 0.1667, 0.1071], ["Ga", 0.5, 0.5, 0.1071], ["Ga", 0.6667, 0.8333, 0.1071], ["Ga", 0.5, 0.0, 0.1071], ["Ga", 0.6667, 0.3333, 0.1071], ["Ga", 0.8333, 0.6667, 0.1071], ["Ga", 0.8333, 0.1667, 0.1071], ["N", 0.1667, 0.6667, 0.1203], ["N", 0.3333, 1.0, 0.1203], ["N", 0.1667, 0.1667, 0.1203], ["N", 0.3333, 0.5, 0.1203], ["N", 0.5, 0.8333, 0.1203], ["N", 0.5, 0.3333, 0.1203], ["N", 0.6667, 0.6667, 0.1203], ["N", 0.8333, 1.0, 0.1203], ["N", 0.6667, 0.1667, 0.1203], ["N", 0.8333, 0.5, 0.1203], ["N", 0.0, 0.8333, 0.1203], ["N", 1.0, 0.3333, 0.1203], ["Ga", 0.1667, 0.6667, 0.1606], ["Ga", 0.3333, 1.0, 0.1606], ["Ga", 0.1667, 0.1667, 0.1606], ["Ga", 0.3333, 0.5, 0.1606], ["Ga", 0.5, 0.8333, 0.1606], ["Ga", 0.5, 0.3333, 0.1606], ["Ga", 0.6667, 0.6667, 0.1606], ["Ga", 0.8333, 1.0, 0.1606], ["Ga", 0.6667, 0.1667, 0.1606], ["Ga", 0.8333, 0.5, 0.1606], ["Ga", 0.0, 0.8333, 0.1606], ["Ga", 1.0, 0.3333, 0.1606], ["N", 0.0, 0.5, 0.1738], ["N", 0.1667, 0.8333, 0.1738], ["N", 0.0, 0.0, 0.1738], ["N", 0.1667, 0.3333, 0.1738], ["N", 0.3333, 0.6667, 0.1738], ["N", 0.3333, 0.1667, 0.1738], ["N", 0.5, 0.5, 0.1738], ["N", 0.6667, 0.8333, 0.1738], ["N", 0.5, 0.0, 0.1738], ["N", 0.6667, 0.3333, 0.1738], ["N", 0.8333, 0.6667, 0.1738], ["N", 0.8333, 0.1667, 0.1738], ["Ga", 0.0, 0.5, 0.2142], ["Ga", 0.1667, 0.8333, 0.2142], ["Ga", 0.0, 0.0, 0.2142], ["Ga", 0.1667, 0.3333, 0.2142], ["Ga", 0.3333, 0.6667, 0.2142], ["Ga", 0.3333, 0.1667, 0.2142], ["Ga", 0.5, 0.5, 0.2142], ["Ga", 0.6667, 0.8333, 0.2142], ["Ga", 0.5, 0.0, 0.2142], ["Ga", 0.6667, 0.3333, 0.2142], ["Ga", 0.8333, 0.6667, 0.2142], ["Ga", 0.8333, 0.1667, 0.2142], ["N", 0.1667, 0.6667, 0.2274], ["N", 0.3333, 1.0, 0.2274], ["N", 0.1667, 0.1667, 0.2274], ["N", 0.3333, 0.5, 0.2274], ["N", 0.5, 0.8333, 0.2274], ["N", 0.5, 0.3333, 0.2274], ["N", 0.6667, 0.6667, 0.2274], ["N", 0.8333, 1.0, 0.2274], ["N", 0.6667, 0.1667, 0.2274], ["N", 0.8333, 0.5, 0.2274], ["N", 0.0, 0.8333, 0.2274], ["N", 1.0, 0.3333, 0.2274], ["H", 0.3333, 1.0, 0.2484], ["H", 0.1667, 0.1667, 0.2484], ["H", 0.3333, 0.5, 0.2484], ["H", 0.5, 0.8333, 0.2484], ["H", 0.6667, 0.6667, 0.2484], ["H", 0.6667, 0.1667, 0.2484], ["H", 0.8333, 0.5, 0.2484], ["H", 0.0, 0.8333, 0.2484], ["H", 1.0, 0.3333, 0.2484], ["O", 0.1167, 0.0301, 0.9159], ["Zr", 0.363, 0.0715, 0.6948], ["Pr", 0.6998, 0.7597, 0.8881], ["O", 0.4987, 0.99, 0.9603], ["Pr", 0.2177, 0.0447, 0.7684], ["Pr", 0.8308, 0.0428, 0.7656], ["N", 0.8289, 0.6539, 0.9573], ["Pr", 0.8164, 0.1548, 0.8441], ["O", 0.495, 0.6496, 0.8595], ["O", 0.2634, 0.1751, 0.6706], ["O", 0.3159, 0.9513, 0.6594], ["Pr", 0.5465, 0.0485, 0.6339], ["N", 0.5281, 0.5189, 0.9084], ["N", 0.9201, 0.5805, 0.6636], ["O", 0.6449, 0.9816, 0.7971], ["O", 0.0605, 0.089, 0.6164], ["O", 0.2933, 0.8779, 0.7726], ["O", 0.3435, 0.7896, 0.8235], ["N", 0.9796, 0.8983, 0.6665], ["N", 0.6792, 0.3435, 0.6207], ["Pr", 0.3953, 0.802, 0.8709], ["O", 0.3863, 0.2298, 0.9621], ["O", 0.7821, 0.682, 0.7234], ["Zr", 0.9399, 0.9093, 0.8184], ["O", 0.6832, 0.79, 0.7625], ["N", 0.4383, 0.4865, 0.6189], ["O", 0.7409, 0.0774, 0.6097], ["Zr", 0.06, 0.4295, 0.8815], ["O", 0.5127, 0.7962, 0.9105], ["Pr", 0.5338, 0.1945, 0.8748], ["O", 0.0799, 0.2372, 0.7482], ["O", 0.3315, 0.9787, 0.8874], ["Pr", 0.4811, 0.0326, 0.8065], ["N", 0.3327, 0.5745, 0.6642], ["O", 0.003, 0.4968, 0.9603], ["O", 0.6501, 0.5029, 0.7687], ["N", 0.5483, 0.2585, 0.6948], ["N", 0.4603, 0.2061, 0.7791], ["Pr", 0.6286, 0.748, 0.713], ["Zr", 0.5041, 0.6759, 0.6413], ["Zr", 0.8667, 0.7222, 0.6436], ["O", 0.5885, 0.2355, 0.9204], ["N", 0.1631, 0.5334, 0.7779], ["Zr", 0.9386, 0.865, 0.9408], ["O", 0.2027, 0.3786, 0.9621], ["O", 0.1678, 0.6723, 0.7101], ["N", 0.1386, 0.8178, 0.956], ["O", 0.3863, 0.7532, 0.6166], ["O", 0.0237, 0.0306, 0.9658], ["O", 0.6105, 0.8939, 0.6574], ["Pr", 0.4699, 0.7026, 0.7899], ["O", 0.6495, 0.2384, 0.8323], ["O", 0.1175, 0.6225, 0.9008], ["Pr", 0.0511, 0.2064, 0.9329], ["O", 0.3576, 0.1428, 0.6171], ["Zr", 0.0117, 0.6409, 0.9359], ["Pr", 0.109, 0.6814, 0.8002], ["N", 0.0903, 0.812, 0.6197], ["Pr", 0.3294, 0.0315, 0.9377], ["Pr", 0.5255, 0.377, 0.6521], ["O", 0.7583, 0.1967, 0.6588], ["Pr", 0.3549, 0.5907, 0.9352], ["Zr", 0.1707, 0.006, 0.639], ["Pr", 0.7048, 0.1261, 0.7026], ["Pr", 0.6225, 0.3273, 0.7419], ["O", 0.894, 0.9283, 0.859], ["O", 0.9451, 0.1106, 0.8103], ["Pr", 0.5628, 0.4078, 0.811], ["O", 0.4251, 0.7089, 0.7424], ["N", 0.195, 0.9859, 0.7223], ["Pr", 0.0629, 0.1031, 0.7045], ["O", 0.9842, 0.6764, 0.7587], ["O", 0.3964, 0.4781, 0.8051], ["Zr", 0.8149, 0.7027, 0.7687], ["O", 0.9001, 0.245, 0.8942], ["O", 0.9318, 0.7473, 0.9055], ["N", 0.5024, 0.6648, 0.9746], ["N", 0.784, 0.7928, 0.6108], ["Pr", 0.1924, 0.691, 0.6513], ["O", 0.8065, 0.9863, 0.7155], ["Pr", 0.0718, 0.441, 0.736], ["Pr", 0.0982, 0.9157, 0.8766], ["Zr", 0.3995, 0.4549, 0.8755], ["Pr", 0.1943, 0.3648, 0.6415], ["Pr", 0.85, 0.0226, 0.6443], ["O", 0.132, 0.941, 0.8235], ["Pr", 0.672, 0.0439, 0.927], ["O", 0.964, 0.93, 0.7742], ["O", 0.6559, 0.6355, 0.6623], ["O", 0.4263, 0.3105, 0.8552], ["Zr", 0.3259, 0.8131, 0.7345], ["O", 0.8126, 0.9251, 0.9231], ["O", 0.8212, 0.2882, 0.7385], ["Pr", 0.5967, 0.4253, 0.9427], ["O", 0.8421, 0.1596, 0.9594], ["N", 0.0428, 0.462, 0.6207], ["N", 0.0344, 0.3972, 0.8408], ["N", 0.4695, 0.9737, 0.7129], ["Pr", 0.1531, 0.3525, 0.8039], ["N", 0.8244, 0.7006, 0.8117], ["O", 0.0192, 0.2266, 0.6733], ["Pr", 0.9954, 0.7388, 0.7082], ["N", 0.222, 0.412, 0.8968], ["O", 0.6036, 0.0159, 0.8701], ["Zr", 0.8574, 0.395, 0.6424]]}, "structure_after_r2scan": {"lattice_angstrom": [[9.567, 5.524, 0.0], [-9.567, 5.524, 0.0], [0.0, 0.0, 48.503]], "sites_fractional": [["Ga", 0.0008, 0.4903, 0.5837], ["Ga", 0.1434, 0.8162, 0.5824], ["Ga", 0.0058, 0.006, 0.5792], ["Ga", 0.1656, 0.3334, 0.5721], ["Ga", 0.338, 0.6757, 0.5801], ["Ga", 0.3394, 0.1617, 0.5809], ["Ga", 0.4851, 0.4902, 0.582], ["Ga", 0.6832, 0.831, 0.5815], ["Ga", 0.5016, 0.9987, 0.5687], ["Ga", 0.6699, 0.3458, 0.5818], ["Ga", 0.8236, 0.6801, 0.5803], ["Ga", 0.8153, 0.1464, 0.5773], ["N", 0.1637, 0.6616, 0.5676], ["N", 0.3249, 0.9875, 0.5663], ["N", 0.1761, 0.1696, 0.5654], ["N", 0.3284, 0.5053, 0.565], ["N", 0.5093, 0.833, 0.5652], ["N", 0.4981, 0.3305, 0.5666], ["N", 0.6496, 0.6525, 0.5644], ["N", 0.8395, 0.9965, 0.564], ["N", 0.665, 0.1748, 0.5645], ["N", 0.8405, 0.5101, 0.5682], ["N", 0.9963, 0.8371, 0.565], ["N", 0.989, 0.3205, 0.5659], ["Ga", 0.1657, 0.6658, 0.5266], ["Ga", 0.3286, 0.998, 0.525], ["Ga", 0.1677, 0.1652, 0.5247], ["Ga", 0.3356, 0.5027, 0.5248], ["Ga", 0.5017, 0.8297, 0.5246], ["Ga", 0.5004, 0.334, 0.5263], ["Ga", 0.6645, 0.6643, 0.5253], ["Ga", 0.834, 0.9984, 0.5247], ["Ga", 0.669, 0.1713, 0.5241], ["Ga", 0.835, 0.5028, 0.5271], ["Ga", 0.9988, 0.8332, 0.5254], ["Ga", 0.9972, 0.3327, 0.5249], ["N", 0.0, 0.5, 0.5117], ["N", 0.1667, 0.8333, 0.5117], ["N", 0.0, 0.0, 0.5117], ["N", 0.1667, 0.3333, 0.5117], ["N", 0.3333, 0.6667, 0.5117], ["N", 0.3333, 0.1667, 0.5117], ["N", 0.5, 0.5, 0.5117], ["N", 0.6667, 0.8333, 0.5117], ["N", 0.5, 0.0, 0.5117], ["N", 0.6667, 0.3333, 0.5117], ["N", 0.8333, 0.6667, 0.5117], ["N", 0.8333, 0.1667, 0.5117], ["Ga", 0.0, 0.5, 0.4714], ["Ga", 0.1667, 0.8333, 0.4714], ["Ga", 0.0, 0.0, 0.4714], ["Ga", 0.1667, 0.3333, 0.4714], ["Ga", 0.3333, 0.6667, 0.4714], ["Ga", 0.3333, 0.1667, 0.4714], ["Ga", 0.5, 0.5, 0.4714], ["Ga", 0.6667, 0.8333, 0.4714], ["Ga", 0.5, 0.0, 0.4714], ["Ga", 0.6667, 0.3333, 0.4714], ["Ga", 0.8333, 0.6667, 0.4714], ["Ga", 0.8333, 0.1667, 0.4714], ["N", 0.1667, 0.6667, 0.4582], ["N", 0.3333, 1.0, 0.4582], ["N", 0.1667, 0.1667, 0.4582], ["N", 0.3333, 0.5, 0.4582], ["N", 0.5, 0.8333, 0.4582], ["N", 0.5, 0.3333, 0.4582], ["N", 0.6667, 0.6667, 0.4582], ["N", 0.8333, 1.0, 0.4582], ["N", 0.6667, 0.1667, 0.4582], ["N", 0.8333, 0.5, 0.4582], ["N", 0.0, 0.8333, 0.4582], ["N", 1.0, 0.3333, 0.4582], ["Ga", 0.1667, 0.6667, 0.4178], ["Ga", 0.3333, 1.0, 0.4178], ["Ga", 0.1667, 0.1667, 0.4178], ["Ga", 0.3333, 0.5, 0.4178], ["Ga", 0.5, 0.8333, 0.4178], ["Ga", 0.5, 0.3333, 0.4178], ["Ga", 0.6667, 0.6667, 0.4178], ["Ga", 0.8333, 1.0, 0.4178], ["Ga", 0.6667, 0.1667, 0.4178], ["Ga", 0.8333, 0.5, 0.4178], ["Ga", 0.0, 0.8333, 0.4178], ["Ga", 1.0, 0.3333, 0.4178], ["N", 0.0, 0.5, 0.4046], ["N", 0.1667, 0.8333, 0.4046], ["N", 0.0, 0.0, 0.4046], ["N", 0.1667, 0.3333, 0.4046], ["N", 0.3333, 0.6667, 0.4046], ["N", 0.3333, 0.1667, 0.4046], ["N", 0.5, 0.5, 0.4046], ["N", 0.6667, 0.8333, 0.4046], ["N", 0.5, 0.0, 0.4046], ["N", 0.6667, 0.3333, 0.4046], ["N", 0.8333, 0.6667, 0.4046], ["N", 0.8333, 0.1667, 0.4046], ["Ga", 0.0, 0.5, 0.3643], ["Ga", 0.1667, 0.8333, 0.3643], ["Ga", 0.0, 0.0, 0.3643], ["Ga", 0.1667, 0.3333, 0.3643], ["Ga", 0.3333, 0.6667, 0.3643], ["Ga", 0.3333, 0.1667, 0.3643], ["Ga", 0.5, 0.5, 0.3643], ["Ga", 0.6667, 0.8333, 0.3643], ["Ga", 0.5, 0.0, 0.3643], ["Ga", 0.6667, 0.3333, 0.3643], ["Ga", 0.8333, 0.6667, 0.3643], ["Ga", 0.8333, 0.1667, 0.3643], ["N", 0.1667, 0.6667, 0.3511], ["N", 0.3333, 1.0, 0.3511], ["N", 0.1667, 0.1667, 0.3511], ["N", 0.3333, 0.5, 0.3511], ["N", 0.5, 0.8333, 0.3511], ["N", 0.5, 0.3333, 0.3511], ["N", 0.6667, 0.6667, 0.3511], ["N", 0.8333, 1.0, 0.3511], ["N", 0.6667, 0.1667, 0.3511], ["N", 0.8333, 0.5, 0.3511], ["N", 0.0, 0.8333, 0.3511], ["N", 1.0, 0.3333, 0.3511], ["H", 0.3333, 1.0, 0.3301], ["H", 0.1667, 0.1667, 0.3301], ["H", 0.3333, 0.5, 0.3301], ["H", 0.5, 0.8333, 0.3301], ["H", 0.6667, 0.6667, 0.3301], ["H", 0.6667, 0.1667, 0.3301], ["H", 0.8333, 0.5, 0.3301], ["H", 0.0, 0.8333, 0.3301], ["H", 1.0, 0.3333, 0.3301], ["Ga", 0.0054, 0.4971, 0.9981], ["Ga", 0.1648, 0.8314, 0.9959], ["Ga", 0.0011, 0.0013, 0.0024], ["Ga", 0.1694, 0.3366, 0.9985], ["Ga", 0.3509, 0.6662, 0.0002], ["Ga", 0.3407, 0.1818, 0.9988], ["Ga", 0.5007, 0.5216, 0.0013], ["Ga", 0.6494, 0.8135, 0.9992], ["Ga", 0.4971, 0.9992, 0.9979], ["Ga", 0.6707, 0.3362, 0.0079], ["Ga", 0.8356, 0.6649, 0.9965], ["Ga", 0.834, 0.1623, 0.9967], ["N", 0.1754, 0.6679, 0.0104], ["N", 0.332, 0.0054, 0.0107], ["N", 0.1711, 0.1717, 0.0131], ["N", 0.3271, 0.4944, 0.0159], ["N", 0.5012, 0.841, 0.0143], ["N", 0.507, 0.3478, 0.013], ["N", 0.6783, 0.668, 0.0148], ["N", 0.8245, 0.992, 0.0117], ["N", 0.667, 0.1656, 0.012], ["N", 0.8412, 0.5024, 0.0128], ["N", 0.0016, 0.8307, 0.0124], ["N", 0.9982, 0.3286, 0.012], ["Ga", 0.1688, 0.6676, 0.0519], ["Ga", 0.3322, 0.9998, 0.0519], ["Ga", 0.1677, 0.1685, 0.0532], ["Ga", 0.3316, 0.4989, 0.0547], ["Ga", 0.5003, 0.8343, 0.0538], ["Ga", 0.4988, 0.3355, 0.0541], ["Ga", 0.6693, 0.6676, 0.0539], ["Ga", 0.8308, 0.9982, 0.0525], ["Ga", 0.6668, 0.1634, 0.0534], ["Ga", 0.8371, 0.5037, 0.0537], ["Ga", 0.0002, 0.8321, 0.0526], ["Ga", 0.0001, 0.3326, 0.0524], ["N", 0.0, 0.5, 0.0667], ["N", 0.1667, 0.8333, 0.0667], ["N", 0.0, 0.0, 0.0667], ["N", 0.1667, 0.3333, 0.0667], ["N", 0.3333, 0.6667, 0.0667], ["N", 0.3333, 0.1667, 0.0667], ["N", 0.5, 0.5, 0.0667], ["N", 0.6667, 0.8333, 0.0667], ["N", 0.5, 0.0, 0.0667], ["N", 0.6667, 0.3333, 0.0667], ["N", 0.8333, 0.6667, 0.0667], ["N", 0.8333, 0.1667, 0.0667], ["Ga", 0.0, 0.5, 0.1071], ["Ga", 0.1667, 0.8333, 0.1071], ["Ga", 0.0, 0.0, 0.1071], ["Ga", 0.1667, 0.3333, 0.1071], ["Ga", 0.3333, 0.6667, 0.1071], ["Ga", 0.3333, 0.1667, 0.1071], ["Ga", 0.5, 0.5, 0.1071], ["Ga", 0.6667, 0.8333, 0.1071], ["Ga", 0.5, 0.0, 0.1071], ["Ga", 0.6667, 0.3333, 0.1071], ["Ga", 0.8333, 0.6667, 0.1071], ["Ga", 0.8333, 0.1667, 0.1071], ["N", 0.1667, 0.6667, 0.1203], ["N", 0.3333, 1.0, 0.1203], ["N", 0.1667, 0.1667, 0.1203], ["N", 0.3333, 0.5, 0.1203], ["N", 0.5, 0.8333, 0.1203], ["N", 0.5, 0.3333, 0.1203], ["N", 0.6667, 0.6667, 0.1203], ["N", 0.8333, 1.0, 0.1203], ["N", 0.6667, 0.1667, 0.1203], ["N", 0.8333, 0.5, 0.1203], ["N", 0.0, 0.8333, 0.1203], ["N", 1.0, 0.3333, 0.1203], ["Ga", 0.1667, 0.6667, 0.1606], ["Ga", 0.3333, 1.0, 0.1606], ["Ga", 0.1667, 0.1667, 0.1606], ["Ga", 0.3333, 0.5, 0.1606], ["Ga", 0.5, 0.8333, 0.1606], ["Ga", 0.5, 0.3333, 0.1606], ["Ga", 0.6667, 0.6667, 0.1606], ["Ga", 0.8333, 1.0, 0.1606], ["Ga", 0.6667, 0.1667, 0.1606], ["Ga", 0.8333, 0.5, 0.1606], ["Ga", 0.0, 0.8333, 0.1606], ["Ga", 1.0, 0.3333, 0.1606], ["N", 0.0, 0.5, 0.1738], ["N", 0.1667, 0.8333, 0.1738], ["N", 0.0, 0.0, 0.1738], ["N", 0.1667, 0.3333, 0.1738], ["N", 0.3333, 0.6667, 0.1738], ["N", 0.3333, 0.1667, 0.1738], ["N", 0.5, 0.5, 0.1738], ["N", 0.6667, 0.8333, 0.1738], ["N", 0.5, 0.0, 0.1738], ["N", 0.6667, 0.3333, 0.1738], ["N", 0.8333, 0.6667, 0.1738], ["N", 0.8333, 0.1667, 0.1738], ["Ga", 0.0, 0.5, 0.2142], ["Ga", 0.1667, 0.8333, 0.2142], ["Ga", 0.0, 0.0, 0.2142], ["Ga", 0.1667, 0.3333, 0.2142], ["Ga", 0.3333, 0.6667, 0.2142], ["Ga", 0.3333, 0.1667, 0.2142], ["Ga", 0.5, 0.5, 0.2142], ["Ga", 0.6667, 0.8333, 0.2142], ["Ga", 0.5, 0.0, 0.2142], ["Ga", 0.6667, 0.3333, 0.2142], ["Ga", 0.8333, 0.6667, 0.2142], ["Ga", 0.8333, 0.1667, 0.2142], ["N", 0.1667, 0.6667, 0.2274], ["N", 0.3333, 1.0, 0.2274], ["N", 0.1667, 0.1667, 0.2274], ["N", 0.3333, 0.5, 0.2274], ["N", 0.5, 0.8333, 0.2274], ["N", 0.5, 0.3333, 0.2274], ["N", 0.6667, 0.6667, 0.2274], ["N", 0.8333, 1.0, 0.2274], ["N", 0.6667, 0.1667, 0.2274], ["N", 0.8333, 0.5, 0.2274], ["N", 0.0, 0.8333, 0.2274], ["N", 1.0, 0.3333, 0.2274], ["H", 0.3333, 1.0, 0.2484], ["H", 0.1667, 0.1667, 0.2484], ["H", 0.3333, 0.5, 0.2484], ["H", 0.5, 0.8333, 0.2484], ["H", 0.6667, 0.6667, 0.2484], ["H", 0.6667, 0.1667, 0.2484], ["H", 0.8333, 0.5, 0.2484], ["H", 0.0, 0.8333, 0.2484], ["H", 1.0, 0.3333, 0.2484], ["O", 0.1132, 0.0363, 0.9158], ["Zr", 0.3417, 0.0224, 0.6976], ["Pr", 0.6812, 0.7591, 0.8869], ["O", 0.4891, 0.9893, 0.96], ["Pr", 0.1736, 0.9652, 0.7689], ["Pr", 0.8103, 0.0211, 0.7649], ["N", 0.8271, 0.651, 0.9566], ["Pr", 0.8054, 0.1417, 0.8444], ["O", 0.4849, 0.6587, 0.8582], ["O", 0.2317, 0.1561, 0.6685], ["O", 0.2906, 0.9174, 0.6604], ["Pr", 0.51, 0.983, 0.6351], ["N", 0.5249, 0.5118, 0.9044], ["N", 0.9114, 0.5566, 0.6653], ["O", 0.6303, 0.9471, 0.8001], ["O", 0.0468, 0.0671, 0.6167], ["O", 0.287, 0.8298, 0.7737], ["O", 0.3232, 0.7693, 0.8269], ["N", 0.9564, 0.8677, 0.6666], ["N", 0.6843, 0.3673, 0.6206], ["Pr", 0.374, 0.7892, 0.8741], ["O", 0.3944, 0.2376, 0.9621], ["O", 0.7657, 0.652, 0.7253], ["Zr", 0.904, 0.8868, 0.819], ["O", 0.6674, 0.7684, 0.7616], ["N", 0.4099, 0.4548, 0.6187], ["O", 0.7079, 0.0271, 0.6072], ["Zr", 0.0588, 0.4228, 0.8796], ["O", 0.5034, 0.785, 0.9122], ["Pr", 0.5257, 0.1794, 0.8747], ["O", 0.046, 0.2012, 0.7463], ["O", 0.3211, 0.9742, 0.8876], ["Pr", 0.4607, 0.9973, 0.8068], ["N", 0.3062, 0.5417, 0.6655], ["O", 0.9979, 0.498, 0.9603], ["O", 0.6597, 0.4657, 0.7703], ["N", 0.5166, 0.2139, 0.6956], ["N", 0.4214, 0.1612, 0.78], ["Pr", 0.6127, 0.7231, 0.7132], ["Zr", 0.4776, 0.6363, 0.643], ["Zr", 0.8467, 0.6907, 0.644], ["O", 0.5899, 0.2285, 0.9197], ["N", 0.1308, 0.4941, 0.776], ["Zr", 0.9336, 0.86, 0.9395], ["O", 0.1933, 0.3681, 0.9608], ["O", 0.1387, 0.6275, 0.7127], ["N", 0.1402, 0.8224, 0.9561], ["O", 0.3793, 0.7347, 0.6176], ["O", 0.0161, 0.0226, 0.9652], ["O", 0.592, 0.8583, 0.6609], ["Pr", 0.4903, 0.6888, 0.7959], ["O", 0.6303, 0.2122, 0.8314], ["O", 0.1317, 0.6165, 0.9012], ["Pr", 0.0356, 0.1954, 0.9313], ["O", 0.3475, 0.1216, 0.6182], ["Zr", 0.0225, 0.6457, 0.9352], ["Pr", 0.0996, 0.642, 0.8033], ["N", 0.0729, 0.7873, 0.6198], ["Pr", 0.3228, 0.0371, 0.9366], ["Pr", 0.5004, 0.3368, 0.652], ["O", 0.7179, 0.1606, 0.6559], ["Pr", 0.3598, 0.5646, 0.9321], ["Zr", 0.1528, 0.9821, 0.6397], ["Pr", 0.6792, 0.0864, 0.7005], ["Pr", 0.5878, 0.2754, 0.7436], ["O", 0.8791, 0.9282, 0.8598], ["O", 0.929, 0.0981, 0.8106], ["Pr", 0.5343, 0.3617, 0.81], ["O", 0.4136, 0.6583, 0.744], ["N", 0.1622, 0.9535, 0.7214], ["Pr", 0.0431, 0.0771, 0.7047], ["O", 0.9883, 0.6955, 0.7645], ["O", 0.3785, 0.4531, 0.8149], ["Zr", 0.7926, 0.6776, 0.7695], ["O", 0.9001, 0.2389, 0.893], ["O", 0.9444, 0.7454, 0.9051], ["N", 0.4987, 0.6582, 0.9738], ["N", 0.771, 0.7748, 0.6122], ["Pr", 0.1641, 0.655, 0.6521], ["O", 0.7876, 0.959, 0.7152], ["Pr", 0.0267, 0.3941, 0.7358], ["Pr", 0.0894, 0.9218, 0.8752], ["Zr", 0.3956, 0.4507, 0.8686], ["Pr", 0.1693, 0.3278, 0.644], ["Pr", 0.8296, 0.9908, 0.6441], ["O", 0.0852, 0.8885, 0.8253], ["Pr", 0.6586, 0.0328, 0.9266], ["O", 0.9386, 0.9088, 0.776], ["O", 0.6297, 0.5975, 0.663], ["O", 0.4158, 0.2882, 0.8555], ["Zr", 0.3071, 0.7512, 0.7368], ["O", 0.8073, 0.9219, 0.9229], ["O", 0.777, 0.2273, 0.7405], ["Pr", 0.6019, 0.4241, 0.9396], ["O", 0.8353, 0.154, 0.9589], ["N", 0.0227, 0.4384, 0.6213], ["N", 0.0268, 0.3974, 0.8388], ["N", 0.4434, 0.9237, 0.7145], ["Pr", 0.1368, 0.3285, 0.8032], ["N", 0.7519, 0.6871, 0.8122], ["O", 0.9766, 0.1919, 0.6729], ["Pr", 0.979, 0.714, 0.7087], ["N", 0.2224, 0.4006, 0.8916], ["O", 0.5973, 0.0035, 0.8734], ["Zr", 0.8379, 0.3703, 0.6433]]}, "definitions": "The barrier for holes is the channel's valence edge less the insulator's, and that for electrons is the insulator's conduction edge less the channel's. By our own rule, the glass's valence edge passes over one filled level for every 20 anions, which in oxides usually puts it 0.2 to 0.7 eV under the highest, and with nitrogen can put it further. Its conduction edge passes over up to as many empty levels that are spread over fewer than ten atoms.", "run_times": ["r²SCAN and HSE06 on the channel's crystal in our DFT code (4 atoms): 11 s on 16 vCPUs (Intel Xeon).", "melt, quench and vibrations of the glass with PET-MAD, 6 runs (97 atoms): 1,571 to 1,630 s each on 4 vCPUs (AMD EPYC).", "r²SCAN relaxation of the glass in our DFT code, 6 runs (97 atoms): 340 to 2,204 s each on 16 vCPUs (AMD EPYC, Intel Xeon).", "levels of the glass in our DFT code, once with HSE06 and twice with dielectric-dependent PBE0, 6 runs (97 atoms): 282 to 773 s each on 16 vCPUs (AMD EPYC, Intel Xeon).", "melt and quench of the insulator on the channel with PET-MAD, 10 runs (273 atoms): 1,049 to 1,931 s each on 16 vCPUs (AMD EPYC).", "r²SCAN relaxation of the stack in our DFT code, 10 runs (363 atoms): 423 to 1,764 s each on 16 vCPUs (AMD EPYC, Intel Xeon)."]}